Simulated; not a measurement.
{"material": "Nb₃Ga on Ga₂AsSb(110)", "family": "metallic compounds on III–V and II–VI semiconductors", "design": {"semiconductor": "Ga2AsSb", "face": "(110)", "contact": "Nb3Ga"}, "name": "Nb₃Ga on Ga₂AsSb(110)", "semiconductor": "Ga2AsSb", "semiconductor_face": "(110)", "contact": "Nb3Ga", "contact_structure": "relaxed from COD 1522559", "contact_space_group": "Pm-3n", "spin": "none, so any magnetic order is left out", "terminating_element": null, "segregated_element": null, "method": "Periodic cells of alternating semiconductor and contact, each with two interfaces and its own orientation of the contact, which takes the strain. The learned potential PET-MAD chose each cell's endings and arrangement. Our DFT code then relaxed all but the semiconductor's middle in r²SCAN (PAW, 480 eV). A barrier joins r²SCAN's Fermi level to the bulk's HSE06 band edges through the electrostatic potential in that middle, with spin–orbit coupling in the valence edge. It and the interface energy are means of the cell's two interfaces. The interface energy is against the bulk semiconductor and the strained contact, whose strain energy is the learned potential's, at the chemical potentials given, which are in the middle of any range that is left free, and against the pure element for any added atoms. That with no reservoir has each cell at the potentials that favour it least, of those that the two crystals allow with the difference between the two mixed elements held as given. A relaxation has settled once its forces are under 0.12 eV/Å and the next step promises under 0.03 eV, or once they are under 0.35 eV/Å and two steps have gained under 0.03 eV.", "check_against_measurements": {"summary": "This method failed its comparison with measurements on such contacts. Against 47 published barriers of cleanly laid contacts on III–V crystals, nearly all pure metals and two on an antimony-covered face, it was 0.30 eV off (root mean square), and 0.19 eV too low on average. The difference between two contacts on one crystal was 0.22 eV off, which is worse than the 0.17 eV of predicting none, though the difference between two semiconductors under one metal did beat that. These compounds, the ordered alloys and interface energies are unchecked. So these values are this method's, and aren't known to be a real contact's.", "properties": {}}, "notes": ["with one cell, the barrier is that of the arrangement found, and another search could give a different one", "arsenic's chemical potential is against its layers as r²SCAN relaxed them, which lie much further apart than in grey arsenic", "every interface is clean and at 0 K; the search lets the outer 3 to 4 Å of each crystal mix, which for a reactive metal can take up most or all of the contact, as that may be only 11 Å thick", "the search is short and can miss the lowest arrangement, and the barriers have no image lowering or band bending", "the k-mesh is shifted to leave out the zone's centre, so states at a band's very edge aren't sampled; a negative barrier means that the Fermi level lies in the band, and its size is rough", "VASP supplied the band edges' small steps from the k-mesh to the true extrema, and the spin–orbit shift", "the two mixed elements' chemical potentials differ as the energies of formation of GaAs and GaSb do, or as nearly as the contact allows", "Ga₂AsSb is an ordered crystal, which stands for the alloy with equal parts", "a parent compound's calculated gap is 0.2 to 0.4 eV too narrow, so this crystal's is probably narrower than the real alloy's"], "caution": "Some of these results are doubtful; see the notes after them.", "electron_barrier_eV": -0.07, "hole_barrier_eV": 0.48, "hse06_band_gap_eV": 0.41, "interface_energy_J_per_m2": 0.59, "interface_energy_with_no_reservoir_J_per_m2": 0.6, "values_are": "means over the cells", "cells_without_a_result": 0, "barrier_standard_error_eV": 0.15, "barrier_standard_error_is": "from the difference between a cell's two interfaces", "chemical_potentials_against_the_elements_eV": {"Ga": -0.2, "As": -0.63, "Sb": -0.2, "Nb": -0.25}, "cells": [{"contact_face": "(110)", "contact_strains_percent": [-0.9, -0.9], "area_angstrom2": 74.0, "formula": "As21Ga55Nb49Sb18", "electron_barrier_eV": -0.07, "hole_barrier_eV": 0.48, "interface_energy_J_per_m2": 0.59, "rough_electron_barriers_at_the_semiconductors_upper_and_lower_faces_from_the_field_in_its_middle_eV": [-0.22, 0.08], "k_mesh": [4, 4, 1], "largest_force_eV_per_angstrom": 0.084, "relaxation_settled": true, "thickest_mixed_layer_angstrom": 0.2, "contact_atoms": 65, "contact_atoms_over_3.6_angstrom_from_the_semiconductors": 41, "structure_from_the_learned_potential": {"lattice_angstrom": [[4.176, 5.905, 0.0], [-8.351, 5.905, 0.0], [-4.093, 0.778, 41.281]], "species": ["Nb", "Nb", "Nb", "Nb", "Ga", "Ga", "Ga", "Ga", "Nb", "Nb", "Nb", "Nb", "Nb", "Nb", "Nb", "Nb", "As", "Ga", "Ga", "Ga", "As", "As", "Ga", "Ga", "Sb", "Ga", "Sb", "Sb", "Ga", "Ga", "Ga", "As", "As", "As", "Ga", "Ga", "Ga", "Ga", "Ga", "Sb", "Sb", "Sb", "As", "Ga", "As", "Ga", "As", "Ga", "Ga", "Sb", "Ga", "Sb", "Ga", "Sb", "As", "Ga", "As", "Ga", "As", "Ga", "Ga", "Sb", "Ga", "Sb", "Ga", "Sb", "As", "Ga", "As", "Ga", "As", "Ga", "Ga", "Sb", "Ga", "Sb", "Ga", "Sb", "As", "As", "As", "Ga", "Ga", "Ga", "Ga", "Ga", "Ga", "Sb", "Sb", "Sb", "As", "As", "Nb", "As", "Ga", "Nb", "Nb", "Nb", "Nb", "Ga", "Ga", "Ga", "Ga", "Nb", "Nb", "Nb", "Nb", "Nb", "Nb", "Nb", "Nb", "Nb", "Nb", "Nb", "Nb", "Ga", "Ga", "Ga", "Ga", "Nb", "Nb", "Nb", "Nb", "Nb", "Nb", "Nb", "Nb", "Nb", "Nb", "Nb", "Nb", "Ga", "Ga", "Ga", "Ga", "Nb", "Nb", "Nb", "Nb", "Nb", "Nb", "Nb", "Nb"], "cartesian_positions_angstrom": [[0.465, 1.991, -17.944], [-4.761, 7.935, -17.906], [-3.758, 4.952, -17.897], [-0.563, 5.005, -17.894], [-6.323, 5.717, -17.193], [-2.177, 2.756, -17.137], [-2.148, 7.206, -17.111], [2.035, 4.242, -17.106], [3.618, 6.437, -15.989], [0.451, 6.52, -15.905], [-3.7, 9.386, -15.902], [-0.65, 9.414, -15.843], [-0.053, 3.37, -15.407], [-2.135, 4.97, -15.357], [-4.246, 6.442, -15.332], [-6.222, 7.966, -14.858], [-6.667, 5.344, -14.675], [2.223, 4.768, -14.554], [-1.88, 7.576, -14.412], [-2.534, 2.365, -14.34], [-0.187, 5.246, -13.623], [-3.873, 4.449, -13.496], [-0.23, 1.472, -13.433], [-4.227, 9.382, -13.157], [-6.218, 7.39, -11.798], [-4.172, 11.377, -11.49], [-2.168, 7.565, -11.602], [2.124, 7.431, -11.464], [-4.114, 5.781, -11.381], [-0.073, 6.005, -11.28], [-6.255, 8.923, -9.553], [0.033, 4.45, -9.375], [-4.175, 4.429, -9.327], [-4.182, 10.328, -9.284], [-2.098, 8.988, -9.393], [-2.051, 3.12, -9.384], [0.017, 5.813, -7.282], [-4.186, 5.83, -7.276], [-4.178, 11.733, -7.259], [-6.275, 7.407, -7.374], [-2.078, 7.377, -7.322], [2.094, 7.402, -7.318], [-4.176, 4.429, -5.22], [-2.088, 8.96, -5.22], [-4.176, 10.334, -5.22], [2.088, 3.055, -5.22], [0.0, 4.429, -5.22], [-2.088, 3.055, -5.22], [-4.176, 5.803, -3.132], [-2.088, 7.381, -3.132], [-4.176, 11.708, -3.132], [-6.264, 7.381, -3.132], [0.0, 5.803, -3.132], [2.088, 7.381, -3.132], [-4.176, 4.429, -1.044], [-2.088, 8.96, -1.044], [-4.176, 10.334, -1.044], [2.088, 3.055, -1.044], [0.0, 4.429, -1.044], [-2.088, 3.055, -1.044], [-4.176, 5.803, 1.044], [-2.088, 7.381, 1.044], [-4.176, 11.708, 1.044], [-6.264, 7.381, 1.044], [0.0, 5.803, 1.044], [2.088, 7.381, 1.044], [-4.176, 4.429, 3.132], [-2.088, 8.96, 3.132], [-4.176, 10.334, 3.132], [2.088, 3.055, 3.132], [0.0, 4.429, 3.132], [-2.088, 3.055, 3.132], [-4.176, 5.803, 5.22], [-2.088, 7.381, 5.22], [-4.176, 11.708, 5.22], [-6.264, 7.381, 5.22], [0.0, 5.803, 5.22], [2.088, 7.381, 5.22], [-4.11, 10.343, 7.261], [-0.016, 4.438, 7.27], [-4.212, 4.4, 7.336], [-6.236, 9.049, 7.242], [-2.12, 3.092, 7.287], [-2.066, 8.866, 7.392], [-4.127, 11.973, 9.098], [-0.032, 5.828, 9.311], [-4.209, 5.698, 9.449], [2.029, 7.442, 9.447], [-6.14, 7.604, 9.477], [-2.175, 7.359, 9.674], [0.274, 3.895, 10.902], [-4.308, 10.367, 10.958], [-6.353, 5.81, 11.578], [-4.27, 4.229, 11.733], [-1.886, 2.641, 11.877], [-5.822, 8.707, 12.143], [-1.34, 5.762, 12.144], [1.559, 5.732, 12.209], [-2.624, 8.683, 12.178], [-4.185, 6.65, 13.266], [-0.047, 7.851, 13.285], [-4.178, 10.933, 13.417], [0.073, 3.53, 13.475], [-2.581, 4.335, 14.039], [-1.543, 10.158, 14.084], [-6.766, 7.212, 14.125], [2.552, 7.188, 14.214], [-2.111, 7.199, 14.993], [0.01, 5.738, 15.036], [2.123, 4.284, 15.056], [-4.163, 8.72, 15.057], [-7.8, 5.756, 16.02], [-3.643, 2.802, 15.913], [-4.688, 5.74, 15.916], [-0.548, 2.778, 16.035], [-6.244, 7.956, 16.902], [-2.091, 5.01, 16.861], [-2.067, 9.424, 16.872], [2.077, 6.477, 16.925], [-4.686, 10.162, 17.834], [-0.534, 7.22, 17.837], [-3.634, 7.215, 17.831], [0.523, 4.273, 17.832], [-6.247, 5.731, 18.744], [-2.091, 2.803, 18.74], [-4.17, 4.266, 18.716], [0.008, 1.311, 18.752], [-5.732, 8.692, 19.667], [-1.559, 5.745, 19.651], [-2.606, 8.696, 19.664], [1.563, 5.731, 19.67], [-4.172, 10.906, 20.604], [0.007, 7.956, 20.591], [-4.164, 6.487, 20.602], [0.007, 3.528, 20.605], [-6.786, 7.208, 21.5], [-2.607, 4.276, 21.512], [-1.55, 10.186, 21.487], [2.628, 7.228, 21.492], [-4.167, 8.698, 22.472], [0.005, 5.739, 22.474], [-2.072, 7.238, 22.451], [2.088, 4.25, 22.459]]}, "structure_relaxed_in_r2scan": {"lattice_angstrom": [[4.176, 5.905, 0.0], [-8.351, 5.905, 0.0], [-4.11, 0.854, 41.221]], "species": ["Nb", "Nb", "Nb", "Nb", "Ga", "Ga", "Ga", "Ga", "Nb", "Nb", "Nb", "Nb", "Nb", "Nb", "Nb", "Nb", "As", "Ga", "Ga", "Ga", "As", "As", "Ga", "Ga", "Sb", "Ga", "Sb", "Sb", "Ga", "Ga", "Ga", "As", "As", "As", "Ga", "Ga", "Ga", "Ga", "Ga", "Sb", "Sb", "Sb", "As", "Ga", "As", "Ga", "As", "Ga", "Ga", "Sb", "Ga", "Sb", "Ga", "Sb", "As", "Ga", "As", "Ga", "As", "Ga", "Ga", "Sb", "Ga", "Sb", "Ga", "Sb", "As", "Ga", "As", "Ga", "As", "Ga", "Ga", "Sb", "Ga", "Sb", "Ga", "Sb", "As", "As", "As", "Ga", "Ga", "Ga", "Ga", "Ga", "Ga", "Sb", "Sb", "Sb", "As", "As", "Nb", "As", "Ga", "Nb", "Nb", "Nb", "Nb", "Ga", "Ga", "Ga", "Ga", "Nb", "Nb", "Nb", "Nb", "Nb", "Nb", "Nb", "Nb", "Nb", "Nb", "Nb", "Nb", "Ga", "Ga", "Ga", "Ga", "Nb", "Nb", "Nb", "Nb", "Nb", "Nb", "Nb", "Nb", "Nb", "Nb", "Nb", "Nb", "Ga", "Ga", "Ga", "Ga", "Nb", "Nb", "Nb", "Nb", "Nb", "Nb", "Nb", "Nb"], "cartesian_positions_angstrom": [[0.475, 1.943, -17.929], [-4.75, 7.91, -17.91], [-3.72, 4.874, -17.914], [-0.561, 4.984, -17.872], [-6.299, 5.639, -17.173], [-2.133, 2.715, -17.093], [-2.137, 7.149, -17.094], [2.036, 4.178, -17.02], [3.63, 6.348, -16.036], [0.461, 6.536, -15.897], [-3.656, 9.331, -15.938], [-0.653, 9.35, -15.832], [0.007, 3.347, -15.37], [-2.128, 4.93, -15.319], [-4.273, 6.399, -15.37], [-6.12, 8.008, -14.676], [-6.66, 5.304, -14.631], [2.183, 4.888, -14.417], [-1.922, 7.541, -14.382], [-2.522, 2.398, -14.317], [-0.171, 5.277, -13.621], [-3.899, 4.426, -13.475], [-0.257, 1.344, -13.528], [-4.24, 9.66, -13.132], [-6.262, 7.349, -11.712], [-4.166, 11.504, -11.344], [-2.181, 7.589, -11.631], [2.126, 7.443, -11.469], [-4.118, 5.8, -11.382], [-0.08, 6.039, -11.262], [-6.283, 8.92, -9.534], [0.022, 4.469, -9.364], [-4.181, 4.446, -9.327], [-4.198, 10.292, -9.231], [-2.097, 8.988, -9.399], [-2.061, 3.146, -9.403], [0.02, 5.82, -7.282], [-4.186, 5.829, -7.277], [-4.182, 11.741, -7.246], [-6.275, 7.407, -7.358], [-2.078, 7.383, -7.323], [2.095, 7.418, -7.334], [-4.176, 4.429, -5.22], [-2.088, 8.96, -5.22], [-4.176, 10.334, -5.22], [2.088, 3.055, -5.22], [0.0, 4.429, -5.22], [-2.088, 3.055, -5.22], [-4.176, 5.803, -3.132], [-2.088, 7.381, -3.132], [-4.176, 11.708, -3.132], [-6.264, 7.381, -3.132], [0.0, 5.803, -3.132], [2.088, 7.381, -3.132], [-4.176, 4.429, -1.044], [-2.088, 8.96, -1.044], [-4.176, 10.334, -1.044], [2.088, 3.055, -1.044], [0.0, 4.429, -1.044], [-2.088, 3.055, -1.044], [-4.176, 5.803, 1.044], [-2.088, 7.381, 1.044], [-4.176, 11.708, 1.044], [-6.264, 7.381, 1.044], [0.0, 5.803, 1.044], [2.088, 7.381, 1.044], [-4.176, 4.429, 3.132], [-2.088, 8.96, 3.132], [-4.176, 10.334, 3.132], [2.088, 3.055, 3.132], [0.0, 4.429, 3.132], [-2.088, 3.055, 3.132], [-4.176, 5.803, 5.22], [-2.088, 7.381, 5.22], [-4.176, 11.708, 5.22], [-6.264, 7.381, 5.22], [0.0, 5.803, 5.22], [2.088, 7.381, 5.22], [-4.105, 10.332, 7.234], [-0.018, 4.436, 7.263], [-4.218, 4.413, 7.318], [-6.232, 9.042, 7.258], [-2.131, 3.091, 7.3], [-2.062, 8.858, 7.396], [-4.139, 11.948, 9.084], [-0.054, 5.814, 9.316], [-4.218, 5.708, 9.446], [2.012, 7.416, 9.427], [-6.177, 7.594, 9.494], [-2.172, 7.372, 9.654], [0.247, 3.878, 10.837], [-4.22, 10.314, 10.88], [-6.318, 5.823, 11.625], [-4.27, 4.175, 11.618], [-1.856, 2.649, 11.837], [-5.813, 8.785, 12.164], [-1.36, 5.79, 12.183], [1.519, 5.723, 12.262], [-2.538, 8.667, 12.177], [-4.165, 6.673, 13.194], [-0.036, 7.844, 13.321], [-4.174, 10.932, 13.362], [0.063, 3.578, 13.455], [-2.617, 4.324, 14.031], [-1.489, 10.17, 14.049], [-6.763, 7.244, 14.071], [2.562, 7.211, 14.204], [-2.131, 7.185, 14.971], [-0.042, 5.743, 15.071], [2.135, 4.33, 14.997], [-4.122, 8.743, 15.066], [-7.794, 5.769, 15.955], [-3.618, 2.803, 15.927], [-4.693, 5.768, 15.88], [-0.547, 2.806, 15.967], [-6.236, 7.98, 16.847], [-2.09, 5.01, 16.854], [-2.068, 9.454, 16.838], [2.072, 6.482, 16.888], [-4.679, 10.205, 17.833], [-0.554, 7.253, 17.862], [-3.629, 7.22, 17.845], [0.522, 4.237, 17.862], [-6.233, 5.758, 18.763], [-2.095, 2.799, 18.784], [-4.182, 4.302, 18.619], [0.014, 1.318, 18.654], [-5.728, 8.674, 19.604], [-1.544, 5.72, 19.606], [-2.622, 8.748, 19.584], [1.552, 5.799, 19.585], [-4.186, 10.926, 20.568], [-0.005, 7.974, 20.58], [-4.156, 6.512, 20.575], [0.011, 3.539, 20.576], [-6.785, 7.225, 21.478], [-2.63, 4.312, 21.51], [-1.537, 10.208, 21.465], [2.642, 7.24, 21.466], [-4.142, 8.74, 22.459], [-0.015, 5.764, 22.498], [-2.069, 7.254, 22.433], [2.078, 4.249, 22.405]]}}], "notes_on_the_results": {"notes": ["at electron barriers under 0.19 eV the Fermi level is inside r²SCAN's own conduction band, whose electrons may hold the barrier up"]}, "run_times": ["structure search with the learned potential PET-MAD (143 atoms): 466 s on 16 vCPUs (Intel Xeon).", "r²SCAN relaxation in our DFT code (143 atoms): 338 s on 16 vCPUs (AMD EPYC).", "r²SCAN single point in our DFT code (143 atoms): 326 s on 60 vCPUs (AMD EPYC)."]}